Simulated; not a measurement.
{"formula": "Sc4PdCu2In", "space_group": "R-3m", "property": "plasma frequency and Fermi velocity", "method": {"name": "r²SCAN", "program": "The DFT code and BoltzTraP2 26.3.1", "known_error": "In our tests on 28 metals, its plasma frequencies missed the measured ones by 13% in the median and were mostly too high, most of all in the magnets Fe and FeSn, at 1.7 and 2.6 times the measured."}, "notes": ["BoltzTraP2 interpolated the bands from 1030 irreducible k-points. The sums over the Fermi surface are at 300 K, without spin–orbit coupling. The plasma frequency is Drude's, unscreened. All electrons are taken to have one mean free path λ, which isn't calculated. Correlations that make electrons heavier are left out."], "values": {"plasma_frequency_eV": 4.37, "rms_fermi_velocity_1e5_m_per_s": 4.31, "resistivity_times_mean_free_path_1e-16_ohm_m2": 11.6, "lowest_plasma_frequency_eV": 4.06, "highest_plasma_frequency_eV": 4.52, "resistivity_times_mean_free_path_along_best_axis_1e-16_ohm_m2": 10.9, "resistivity_times_mean_free_path_along_worst_axis_1e-16_ohm_m2": 13.4}, "structure": {"cell": {"a": 4.723, "c": 23.125}, "sites": [["Sc", "6c", 0, 0, 0.118], ["Sc", "6c", 0, 0, 0.3696], ["Pd", "3a", 0, 0, 0], ["Cu", "6c", 0, 0, 0.2441], ["In", "3b", 0, 0, 0.5]], "relaxed_in": "r²SCAN", "starting_structure": "a calculated one from the Alexandria database"}, "ground_state": {"method": "r²SCAN", "program": "dft", "energy_above_hull_meV_per_atom": 34, "magnetic_order": "none"}, "notes_on_the_results": {"notes": ["The plasma frequency is 4.52 eV in the ab plane and 4.06 along c, with a root mean square of 4.37. On their own k-mesh, these sums have 0.73 states per eV and atom at the Fermi level.", "The resistivity times λ is 10.9 × 10⁻¹⁶ Ω m² in the ab plane and 13.4 along c, with a harmonic mean of 11.6."]}, "run_times": {"this_property": ["r²SCAN single point with band energies, 2 runs (8 atoms, 338 k-points): 15 s (bands at 58 k-points) and 23 s (bands at 144 k-points) on 4 vCPUs (Intel Xeon).", "r²SCAN single point with band energies, 5 runs (8 atoms, 338 k-points): from 11 s (bands at 396 k-points) to 23 s (bands at 320 k-points) on 16 vCPUs, summing to 76 s.", "BoltzTraP2, band interpolation and Boltzmann transport, 4 runs (8 atoms, 5 bands): from 4 s (58 irreducible k-points) to 9 s (1,030 irreducible k-points) on 4 vCPUs, summing to 23 s.", "Together these used 24 vCPU-minutes."]}}